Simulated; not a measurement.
{"material": "amorphous SiO₂/largely crystalline HfO₂ with an oxide layer of 50% Sr and 50% Zr, at 10.9×10¹⁴ cations/cm²", "family": "thinner and thicker dipole layers between amorphous silica and largely crystalline hafnia", "design": {"dopant": "Zr", "codopant": "Sr", "share": 50, "cations": 12}, "added_cations_1e14_per_cm2": {"Sr": 5.44, "Zr": 5.44}, "method": "Learned potentials made this structure. NEP89 quenched the two films, and PET-MAD relaxed them, and then, with every mass set to 25 u, melted the middle of the stack at 5000 K, held it at 3200 K for 4.5 ps, cooled it to 1400 K in 9 ps and then to 100 K, and relaxed it. r²SCAN at 500 eV (PAW, Γ point, dipole correction) then relaxed it for up to 12 steps, towards 0.12 eV/Å. Atoms tagged 0 stayed where the potentials put them, and those tagged 2 moved as one body. The undoped stacks' and crystalline oxides' values were calculated beforehand in the DFT code, with the same PAW files. A threshold shift is the vacuum step of a blank, which is the same stack with a layer of HfO₂, less this stack's. The blank's layer has as many cations as this one. What HSE06 adds to the blank is taken from a blank with eight. No cell was tested for whether bonds still join the silica to the hafnia.", "check_against_measurements": "At this dose the method failed its check. With La, Al and Y, mean shifts from the blank were 0.37 V off, where predicting no shift gives 0.29, though the three came out in the measured order. From the stack with no layer, which wasn't the check's zero, they were 0.20 V off. The measured values were interpolated or scaled from other doses, and the other elements and quantities are unchecked at this one. Measured with Sr alone, in other stacks: the most negative of five caps of unknown dose (Kirsch et al., Applied Physics Letters, 2008), whose shifts were 0.25 to 0.6 V in size (Sivasubramani et al., VLSI Symposium 2007). No measured shift was compared for Zr.", "limits": "There is no silicon channel, gate metal or fixed charge, and the layer was put at the interface by hand. The potentials have no explicit long-range electrostatics. PET-MAD's energies favour large dipoles more than r²SCAN's do, so it probably exaggerates differences between layers. The slab's free faces can set its gap. The melt's height is fixed by an assumed volume for each oxide, which the added thickness mostly repeats.", "note": "This is one small glass. Its step scatters from glass to glass by 0.6 to 1.2 V, depending on the layer, so only the mean of many is a prediction. A state's shares are as the DFT code divides it among the atoms, and another division would give other shares.", "zero_of_the_shifts": "The blank only adds HfO₂ to HfO₂, which should shift nothing, yet its vacuum step lies 0.41 ± 0.05 V from that of the stack with no layer, for an unknown cause. So the zero of these shifts is unsure by about that much, and those from the blank were mostly more negative than the measured ones.", "threshold_shift_of_all_cells_V": {"mean": -0.906, "standard_error": 0.074, "cells": 127, "mean_from_the_stack_with_no_layer": -0.501}, "r2SCAN": {"vacuum_step_hafnia_less_silica_eV": -0.563, "slab_gap_eV": 4.255, "highest_filled_state_shares": {"O": 0.95, "Si": 0.04, "Hf": 0.0, "Zr": 0.0, "Sr": 0.01}, "lowest_empty_state_shares": {"O": 0.51, "Si": 0.06, "Hf": 0.04, "Zr": 0.23, "Sr": 0.16}, "threshold_shift_V": -0.846, "largest_force_left_eV_per_angstrom": 0.08, "dopants": {"Sr": {"effective_coordination_number": 4.51, "oxygen_bond_angstrom": 2.483, "share_of_its_oxygens_on_Si": 0.68, "share_of_its_oxygens_on_Hf": 0.27}, "Zr": {"effective_coordination_number": 4.82, "oxygen_bond_angstrom": 2.063, "share_of_its_oxygens_on_Si": 0.42, "share_of_its_oxygens_on_Hf": 0.42}}, "Si_O_Si_bridges": 39, "oxygens_on_one_Si": 18, "O_O_bonds": 0}, "structure_from_the_learned_potentials": {"cell_angstrom": [10.5, 10.5, 31.0], "elements": "O O Si O O O O O O O Si O O O Si Si O O Si Si O O Si Si O O Si O Si Si O Si Si Si Si Si O Si Si O Si O Si O O O O O Si O O O O O O Si O O O O O O O Si O O Si O O O O O Hf O O Hf O O O O O Hf Hf Hf O Hf O O O O Hf O O O Hf O O Hf Hf O O O O O O O Hf O O O Hf Hf Hf O O O O O O O O Hf O O O Hf Hf Hf O Hf O Hf O O Hf O O O O Hf Hf Hf O O O O Zr Sr O O O Sr O Zr Sr O O Sr O O Zr O O O O Zr O O Zr Zr O O Sr Sr", "tags": "010111010010110100001001011111000111000000000101000011110111110111111000211212212211112222212211112211211212211121122121221121121222211211221221111111111111111111111111111111", "positions_angstrom": [[8.918, 8.432, 8.636], [3.468, 0.116, 12.688], [9.775, 1.052, 7.402], [7.998, 10.272, 10.37], [9.822, 8.533, 11.092], [5.669, 0.524, 11.365], [4.837, 8.443, 8.234], [1.831, 8.398, 11.854], [6.283, 1.078, 8.85], [0.777, 1.049, 6.815], [5.936, 7.381, 11.384], [5.702, 6.305, 5.805], [0.594, 0.335, 11.35], [4.946, 6.7, 10.264], [7.134, 6.383, 6.678], [7.27, 9.675, 16.406], [3.78, 4.45, 5.55], [2.109, 9.531, 5.69], [1.842, 8.138, 6.531], [5.511, 2.351, 8.204], [10.415, 2.235, 19.919], [2.535, 3.349, 7.504], [4.111, 5.93, 6.201], [8.681, 3.424, 10.694], [6.579, 3.515, 7.981], [0.083, 9.401, 13.522], [0.417, 1.477, 10.222], [4.999, 2.454, 14.444], [0.533, 9.3, 11.921], [8.527, 8.764, 10.16], [4.159, 5.885, 7.825], [8.142, 3.76, 7.703], [2.794, 3.078, 9.073], [1.842, 5.554, 14.688], [2.147, 1.713, 16.835], [10.241, 3.315, 15.537], [8.94, 2.442, 7.103], [2.239, 0.499, 6.388], [9.228, 8.556, 7.045], [8.087, 7.658, 6.276], [5.133, 6.892, 8.668], [8.111, 5.044, 6.678], [3.501, 2.99, 6.24], [4.367, 2.756, 9.273], [4.866, 2.257, 6.73], [10.148, 2.756, 10.92], [2.849, 6.98, 5.882], [7.285, 4.81, 14.359], [3.508, 9.333, 8.563], [3.264, 0.193, 7.669], [6.653, 6.576, 8.22], [2.259, 8.384, 8.1], [7.286, 7.853, 10.643], [3.147, 2.993, 17.183], [2.39, 4.32, 9.974], [4.376, 10.009, 11.552], [0.204, 7.961, 6.588], [2.151, 4.706, 13.373], [7.529, 2.264, 10.918], [6.367, 6.296, 12.476], [5.059, 8.576, 12.059], [7.925, 8.713, 15.172], [8.663, 4.085, 9.214], [6.858, 0.886, 10.345], [3.665, 9.777, 10.1], [8.288, 4.495, 11.835], [7.72, 5.514, 13.011], [1.868, 1.819, 9.626], [0.658, 4.758, 15.596], [9.102, 10.183, 6.793], [2.8, 1.732, 5.457], [9.939, 0.973, 9.022], [10.299, 7.97, 25.116], [1.614, 0.87, 18.083], [8.599, 10.322, 21.874], [6.798, 2.722, 25.119], [1.53, 5.115, 21.792], [1.551, 4.015, 25.49], [3.298, 1.247, 23.729], [5.01, 10.332, 21.857], [10.297, 9.221, 23.533], [3.298, 2.72, 25.117], [5.006, 1.076, 20.118], [10.28, 8.942, 21.429], [10.295, 10.229, 19.878], [8.496, 6.347, 20.188], [8.549, 1.576, 25.543], [3.298, 6.498, 23.731], [6.8, 6.497, 23.73], [8.547, 9.265, 25.491], [8.549, 5.384, 24.018], [8.584, 7.816, 21.617], [10.299, 6.499, 23.727], [1.547, 1.574, 25.541], [1.566, 1.123, 20.186], [6.813, 4.968, 19.931], [3.356, 10.104, 19.849], [10.273, 3.651, 21.372], [3.299, 7.971, 25.118], [5.048, 1.574, 25.542], [1.569, 10.343, 21.841], [6.806, 10.42, 20.001], [10.298, 1.248, 23.73], [4.926, 6.218, 18.023], [5.05, 7.807, 21.647], [5.049, 6.824, 25.543], [5.102, 6.354, 20.164], [6.798, 9.22, 23.534], [10.298, 3.972, 23.536], [8.347, 1.977, 18.251], [6.822, 8.997, 21.419], [8.626, 1.013, 19.927], [6.8, 7.97, 25.118], [1.545, 7.811, 21.559], [10.262, 4.988, 19.764], [5.044, 4.015, 25.491], [8.545, 4.017, 25.493], [1.548, 2.594, 21.726], [6.799, 1.248, 23.731], [6.339, 2.564, 19.665], [8.551, 6.824, 25.543], [5.048, 0.134, 24.018], [10.307, 7.479, 19.656], [5.01, 2.507, 21.771], [3.298, 3.971, 23.533], [3.301, 3.632, 21.438], [6.687, 3.62, 21.461], [1.547, 0.135, 24.015], [5.03, 5.095, 21.838], [5.048, 5.385, 24.018], [5.048, 9.265, 25.491], [8.547, 0.136, 24.018], [6.798, 3.97, 23.535], [2.76, 8.816, 16.875], [3.323, 8.903, 21.456], [1.546, 9.265, 25.489], [8.254, 5.754, 18.106], [8.581, 5.095, 21.843], [3.298, 9.219, 23.534], [10.298, 2.721, 25.119], [1.562, 6.321, 20.15], [1.548, 5.385, 24.018], [1.547, 6.824, 25.543], [8.435, 2.548, 21.356], [8.407, 9.805, 17.517], [3.279, 2.213, 19.942], [10.176, 5.588, 17.457], [1.734, 6.004, 11.347], [4.811, 0.554, 18.032], [9.26, 3.86, 16.751], [3.075, 0.946, 15.726], [2.747, 9.006, 14.354], [6.789, 7.536, 19.884], [7.421, 3.659, 18.194], [7.319, 2.348, 13.783], [1.206, 7.011, 14.356], [5.898, 3.602, 16.971], [6.599, 6.444, 16.19], [8.911, 6.597, 13.236], [0.85, 2.222, 16.0], [9.675, 7.869, 14.487], [3.373, 7.568, 19.732], [5.91, 8.782, 16.858], [3.148, 5.658, 15.68], [9.943, 7.237, 16.407], [5.044, 1.812, 16.253], [3.338, 4.962, 19.822], [6.677, 0.602, 15.774], [3.413, 5.009, 17.571], [4.187, 9.071, 18.032], [9.582, 2.859, 14.208], [1.636, 5.878, 18.064], [2.853, 2.323, 13.455], [0.213, 9.245, 17.732]]}, "structure_after_r2SCAN": {"cell_angstrom": [10.5, 10.5, 31.0], "elements": "O O Si O O O O O O O Si O O O Si Si O O Si Si O O Si Si O O Si O Si Si O Si Si Si Si Si O Si Si O Si O Si O O O O O Si O O O O O O Si O O O O O O O Si O O Si O O O O O Hf O O Hf O O O O O Hf Hf Hf O Hf O O O O Hf O O O Hf O O Hf Hf O O O O O O O Hf O O O Hf Hf Hf O O O O O O O O Hf O O O Hf Hf Hf O Hf O Hf O O Hf O O O O Hf Hf Hf O O O O Zr Sr O O O Sr O Zr Sr O O Sr O O Zr O O O O Zr O O Zr Zr O O Sr Sr", "tags": "010111010010110100001001011111000111000000000101000011110111110111111000211212212211112222212211112211211212211121122121221121121222211211221221111111111111111111111111111111", "positions_angstrom": [[8.918, 8.432, 8.636], [3.444, 0.001, 12.658], [9.775, 1.052, 7.402], [7.971, 10.228, 10.36], [9.798, 8.5, 11.108], [5.671, 0.509, 11.372], [4.837, 8.443, 8.234], [1.832, 8.299, 11.728], [6.283, 1.078, 8.85], [0.777, 1.049, 6.815], [5.942, 7.32, 11.378], [5.702, 6.305, 5.805], [0.609, 0.284, 11.326], [4.956, 6.671, 10.25], [7.134, 6.383, 6.678], [7.313, 9.573, 16.43], [3.78, 4.45, 5.55], [2.109, 9.531, 5.69], [1.842, 8.138, 6.531], [5.511, 2.351, 8.204], [10.287, 1.782, 19.676], [2.535, 3.349, 7.504], [4.111, 5.93, 6.201], [8.693, 3.386, 10.68], [6.579, 3.515, 7.981], [0.197, 9.289, 13.499], [0.435, 1.449, 10.218], [4.917, 2.172, 14.386], [0.567, 9.235, 11.882], [8.515, 8.726, 10.165], [4.159, 5.885, 7.825], [8.142, 3.76, 7.703], [2.794, 3.078, 9.073], [1.783, 5.315, 14.552], [2.024, 1.393, 16.623], [10.175, 3.064, 15.305], [8.94, 2.442, 7.103], [2.239, 0.499, 6.388], [9.228, 8.556, 7.045], [8.087, 7.658, 6.276], [5.133, 6.892, 8.668], [8.111, 5.044, 6.678], [3.501, 2.99, 6.24], [4.367, 2.756, 9.273], [4.866, 2.257, 6.73], [10.166, 2.736, 10.899], [2.849, 6.98, 5.882], [7.23, 4.63, 14.282], [3.508, 9.333, 8.563], [3.264, 0.193, 7.669], [6.653, 6.576, 8.22], [2.259, 8.384, 8.1], [7.306, 7.781, 10.654], [3.019, 2.656, 17.01], [2.361, 4.327, 9.931], [4.399, 9.962, 11.538], [0.204, 7.961, 6.588], [2.065, 4.5, 13.215], [7.545, 2.228, 10.901], [6.314, 6.211, 12.47], [5.102, 8.543, 12.045], [8.138, 8.744, 15.226], [8.663, 4.085, 9.214], [6.854, 0.862, 10.34], [3.686, 9.773, 10.088], [8.295, 4.492, 11.768], [7.663, 5.404, 12.978], [1.886, 1.802, 9.625], [0.574, 4.51, 15.403], [9.102, 10.183, 6.793], [2.8, 1.732, 5.457], [9.939, 0.973, 9.022], [10.202, 7.53, 24.9], [1.457, 0.538, 17.842], [8.526, 9.904, 21.605], [6.702, 2.282, 24.902], [1.482, 4.686, 21.566], [1.455, 3.575, 25.274], [3.202, 0.807, 23.513], [4.896, 9.915, 21.643], [10.2, 8.781, 23.316], [3.202, 2.281, 24.9], [4.878, 0.708, 19.921], [10.202, 8.521, 21.23], [10.303, 9.774, 19.655], [8.42, 5.957, 20.019], [8.452, 1.136, 25.327], [3.202, 6.058, 23.515], [6.703, 6.057, 23.514], [8.45, 8.825, 25.274], [8.452, 4.945, 23.802], [8.507, 7.405, 21.427], [10.203, 6.059, 23.511], [1.451, 1.134, 25.325], [1.46, 0.722, 19.984], [6.725, 4.638, 19.768], [3.252, 9.702, 19.618], [10.109, 3.19, 21.13], [3.202, 7.531, 24.902], [4.952, 1.135, 25.326], [1.492, 9.925, 21.639], [6.675, 10.101, 19.812], [10.202, 0.808, 23.514], [4.846, 6.08, 17.833], [4.961, 7.41, 21.46], [4.953, 6.385, 25.326], [5.02, 5.993, 20.01], [6.701, 8.78, 23.318], [10.201, 3.532, 23.32], [8.138, 1.761, 18.083], [6.737, 8.638, 21.208], [8.568, 0.494, 19.508], [6.703, 7.53, 24.901], [1.442, 7.384, 21.365], [10.164, 4.564, 19.56], [4.948, 3.576, 25.275], [8.449, 3.577, 25.276], [1.414, 2.179, 21.494], [6.702, 0.808, 23.514], [6.01, 2.327, 19.393], [8.454, 6.384, 25.327], [4.952, -0.306, 23.801], [10.235, 7.045, 19.428], [4.896, 2.077, 21.6], [3.202, 3.531, 23.316], [3.19, 3.229, 21.222], [6.559, 3.194, 21.246], [1.451, -0.305, 23.799], [4.919, 4.681, 21.636], [4.952, 4.945, 23.802], [4.951, 8.825, 25.275], [8.451, -0.304, 23.801], [6.702, 3.53, 23.318], [2.792, 8.443, 16.702], [3.212, 8.508, 21.251], [1.45, 8.825, 25.272], [8.17, 5.413, 17.931], [8.496, 4.662, 21.638], [3.202, 8.779, 23.317], [10.202, 2.281, 24.902], [1.497, 5.902, 19.953], [1.451, 4.945, 23.802], [1.451, 6.385, 25.326], [8.262, 2.132, 21.012], [8.386, 9.709, 17.656], [3.151, 1.828, 19.736], [10.122, 5.224, 17.313], [1.542, 5.898, 11.326], [4.709, 0.172, 17.843], [9.209, 3.532, 16.55], [2.997, 0.612, 15.567], [2.776, 8.798, 14.225], [6.714, 7.195, 19.691], [7.209, 3.404, 18.038], [7.215, 2.152, 13.752], [1.187, 6.797, 14.225], [5.59, 3.459, 16.872], [6.664, 6.28, 16.131], [8.812, 6.525, 13.232], [0.806, 1.952, 15.696], [9.721, 7.738, 14.424], [3.262, 7.174, 19.575], [6.015, 8.566, 16.76], [3.09, 5.355, 15.528], [9.871, 6.909, 16.276], [4.906, 1.541, 16.194], [3.326, 4.577, 19.586], [6.695, 0.474, 15.8], [3.464, 4.669, 17.38], [4.195, 8.647, 17.894], [9.51, 2.662, 13.958], [1.593, 5.462, 17.87], [2.748, 2.141, 13.417], [0.282, 8.828, 17.568]]}, "run_times": ["melt and quench of 2 cells with the learned potential PET-MAD, 64 runs (174 atoms): 2,868 to 5,263 s each on 4 vCPUs (AMD EPYC, Intel Xeon).", "r²SCAN relaxation, 127 runs (174 atoms): 126 to 1,047 s each on 16 vCPUs (AMD EPYC, Intel Xeon).", "HSE06 single point, 4 runs (174 atoms): 421 to 773 s each on 16 vCPUs (AMD EPYC)."]}